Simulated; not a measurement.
{"formula": "Pb2O3", "space_group": "R-3", "property": "lattice thermal conductivity", "of": {"temperature_K": 600}, "method": {"name": "the phonons' Boltzmann equation with three-phonon, four-phonon and isotope scattering, and wave-like tunnelling between branches, on forces from r²SCAN+rVV10", "program": "The DFT code, phono3py 4.13 and FourPhonon 1.3, with our own scripts for the force constants", "known_error": "In our test of r²SCAN+rVV10 near 300 K on 14 crystals of layers or chains, and none of molecules, it was typically a factor of 1.4 from the measured value, and mostly too high."}, "notes": ["The conductivity is a mean over directions, for the perfect lattice as it is at 0 K, whether or not that survives to this temperature.", "The force constants were fitted to the forces in 142 randomly displaced supercells, with Born charges found by perturbation theory with r²SCAN.", "The strongest bonds set the cubic forces' share, which says little of a loosely held atom.", "The carriers' medians are weighted by the heat that each mode carries, and that of the free path needn't be the product of the other two. These medians follow whichever modes still carry the heat, so more scattering can raise them.", "Branches are counted from the lowest at each wavevector.", "The phonons' mesh has 1,089 wavevectors, and a listed mode's share of the heat is that of all its equivalent wavevectors together. The modes nearest Γ also stand for the longer waves that the mesh misses, so their shares, and those of the lowest frequencies, depend on the mesh.", "Tunnelling between branches is in the conductivity, and is left out of the shares of the heat and of the medians.", "An element's sites are numbered in the order in which the structure lists them.", "Wavevectors q are in the reciprocal axes of the conventional cell.", "The vibrations are calculated without spin–orbit coupling, which can shift them with such heavy atoms.", "The remaining notes are on the crystal's structure and ground state.", "The gap in r²SCAN+rVV10 is typically 20 to 30% too narrow, by our tests."], "caution": "Some of these results are doubtful; see the notes after them.", "structure": {"cell": {"a": 5.712, "c": 17.947}, "sites": [["Pb", "6c", 0, 0, 0.1242], ["Pb", "6c", 0, 0, 0.3381], ["O", "18f", 0.0082, 0.3648, 0.9338]], "relaxed_in": "r²SCAN+rVV10", "starting_structure": "a calculated one from the Open Quantum Materials Database"}, "values": {"conductivity_W_per_m_K": 1.9, "conductivity_by_axis_W_per_m_K": {"a": 2.4, "b": 2.4, "c": null}, "isotopically_pure_conductivity_W_per_m_K": 1.9, "conductivity_in_100_nm_grains_W_per_m_K": 1.5, "frequency_below_which_heat_is_carried_in_100_nm_grains_cm-1": {"50%": 41, "90%": 215}, "percent_of_heat_by_the_lowest_three_branches_in_100_nm_grains": 71, "lattice_thermal_diffusivity_mm2_per_s": 0.81, "isochoric_heat_capacity_MJ_per_m3_K": 2.35, "heat_carriers": {"median_free_path_nm": 17, "median_speed_km_per_s": 1.7, "median_lifetime_ps": 8.5, "percent_of_heat_capacity_that_carries_half_the_heat": 0.91}, "frequency_below_which_heat_is_carried_cm-1": {"50%": 34, "90%": 125}, "percent_of_heat_by_frequency_cm-1": {"0 to 50": 71, "50 to 100": 16, "100 to 150": 4, "150 to 200": 1, "200 to 250": 1, "250 to 300": 1, "300 to 350": 0, "350 to 400": 2, "over 400": 4}, "percent_of_heat_by_branch": {"1": 17, "2": 30, "3": 31, "4": 2, "5": 2, "6": 2, "7 to 30": 16}, "modes_that_carry_the_most_heat": [{"branch": 3, "at": "q = (1/11, 0, 0)", "equivalent_wavevectors": 6, "frequency_cm-1": 24, "speed_km_per_s": 3.9, "lifetime_ps": 42, "percent_of_heat": 9.8}, {"branch": 2, "at": "q = (1/11, 0, 0)", "equivalent_wavevectors": 6, "frequency_cm-1": 12, "speed_km_per_s": 2.1, "lifetime_ps": 58, "percent_of_heat": 3.9}, {"branch": 3, "at": "q = (0, 1/11, 1/3)", "equivalent_wavevectors": 6, "frequency_cm-1": 27, "speed_km_per_s": 3.3, "lifetime_ps": 18, "percent_of_heat": 2.8}, {"branch": 3, "at": "q = (1/11, 0, 1/3)", "equivalent_wavevectors": 6, "frequency_cm-1": 29, "speed_km_per_s": 3.5, "lifetime_ps": 16, "percent_of_heat": 2.7}, {"branch": 1, "at": "q = (1/11, 0, 0)", "equivalent_wavevectors": 6, "frequency_cm-1": 9, "speed_km_per_s": 1.6, "lifetime_ps": 54, "percent_of_heat": 2.2}, {"branch": 3, "at": "q = (1/11, 1/11, 0)", "equivalent_wavevectors": 6, "frequency_cm-1": 41, "speed_km_per_s": 3.6, "lifetime_ps": 14, "percent_of_heat": 2.2}, {"branch": 2, "at": "q = (0, 1/11, 1/3)", "equivalent_wavevectors": 6, "frequency_cm-1": 17, "speed_km_per_s": 2.1, "lifetime_ps": 32, "percent_of_heat": 2.0}, {"branch": 2, "at": "q = (1/11, 1/11, 0)", "equivalent_wavevectors": 6, "frequency_cm-1": 21, "speed_km_per_s": 2.0, "lifetime_ps": 29, "percent_of_heat": 1.4}], "heat_capacity_weighted_anharmonic_linewidth_percent_of_frequency": 5.6, "cubic_forces_at_classical_thermal_displacements_percent_of_harmonic": 25, "four_phonon_percent_of_heat_carrying_phonons_scattering": 10, "tunnelling_percent_of_conductivity": 18}, "ground_state": {"method": "r²SCAN+rVV10", "program": "dft", "energy_above_hull_meV_per_atom": 38, "magnetic_order": "none"}, "notes_on_the_results": {"notes": ["The lowest value by direction isn't settled, since much of it is tunnelling between modes, which this method overestimates across weakly bound layers or chains. So only the highest counts as a value.", "The conductivity would be 9% higher without four-phonon scattering, and 2% lower in the relaxation-time approximation.", "Our own correction for the longest sound waves, which phono3py's mesh samples poorly, gives 10% of the conductivity.", "The grains' walls are taken to scatter every phonon. The conductivity in grains includes 0.35 W/(m K) of tunnelling, which was calculated again with the walls' scattering added to the modes' widths.", "Tunnelling isn't calculated again for the mean values without four-phonon scattering and with one isotope of each element, but is held at 0.35 W/(m K).", "By the fitted force constants, the lowest optical mode at Γ is 79 cm⁻¹, moving the atoms mostly along c, with 97% of its kinetic energy on Pb (64% on Pb2 and 33% on Pb1); and the lowest mode of the waves that double the cell, at q = (0, 0, 3/2), is 34 cm⁻¹, moving the atoms mostly along c, with 85% of its kinetic energy on Pb (43% on Pb2 and 43% on Pb1) and 15% on O. Under 40 cm⁻¹ the fit can be off by tens of cm⁻¹, and can hide a weak instability. A mode can be low because its atoms are heavy, so these shares needn't show which atom is held most loosely.", "At 600 K its phonons are strongly damped. Heat then also shifts their frequencies, which is left out, and can change the value by a third or more.", "A separate calculation of its harmonic spectrum, by frozen waves, found no imaginary mode at its own wavevectors.", "The remaining notes are on the crystal's structure and ground state.", "The crystal lies 38 meV per atom above another structure of this formula, one from the Materials Project in space group P2_1/c."]}, "run_times": {"this_property": ["Drawing of randomly displaced supercells: 1 s on 4 vCPUs (AMD EPYC).", "r²SCAN+rVV10 single point, 118 runs: from 5 s (30 atoms, 18 k-points) to 24 s (50 atoms, 3×3×3 k-mesh) on 16 vCPUs (AMD EPYC), summing to 22 min.", "r²SCAN+rVV10 single point, 28 runs (30 atoms): from 16 s (9 k-points) to 21 s (12 k-points) on 4 vCPUs (AMD EPYC), summing to 8.7 min.", "r²SCAN DFPT permittivity and Born charges with their ground state (10 atoms, 98 k-points, further k-points of its own for the field's response): 18 s on 16 vCPUs (AMD EPYC).", "phono3py and FourPhonon, phonon Boltzmann transport with three-phonon scattering and randomly sampled four-phonon processes, after a fit of force constants to given forces (10 atoms, 1,089 three-phonon q-points): 4.0 min on 16 vCPUs (Intel Xeon).", "Together these used 7.5 vCPU-hours."]}}